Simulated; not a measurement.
{"formula": "ZnIn2O4", "space_group": "Fd-3m", "property": "pair of antisites", "of": {"defect": "In and Zn on each other's sites", "charge": 0}, "method": {"name": "r²SCAN supercell, relaxed in a fixed cell", "program": "dft", "known_error": "It wasn't checked against measurement; in our tests larger cells changed it by up to 0.52 eV, and may change it by more where the two atoms aren't neighbours or leave their sites."}, "notes": ["Two nearby atoms of unlike elements, from among In and Zn, were exchanged in a supercell of 84 atoms that repeats every 10.9 Å, and all atoms were relaxed in the fixed cell.", "Only the neutral defect was calculated, though in a crystal with a gap a charged one may cost less.", "The remaining notes are on the crystal's structure and ground state.", "The gap of an oxide of Zn, Cd, In or tetravalent Sn in r²SCAN is often half the real one."], "caution": "The crystal's structure or ground state is in some doubt; see the notes after the results.", "values": {"energy_to_exchange_two_nearby_atoms_eV": 0.42}, "structure": {"origin_choice": 2, "cell": {"a": 8.925}, "sites": [["Zn", "8a", 0.125, 0.125, 0.125], ["In", "16d", 0.5, 0.5, 0.5], ["O", "32e", 0.256, 0.256, 0.256]], "relaxed_in": "r²SCAN", "starting_structure": "a calculated one from the Materials Project"}, "ground_state": {"method": "r²SCAN", "program": "dft", "energy_above_hull_meV_per_atom": 33, "magnetic_order": "none"}, "notes_on_the_results": {"notes": ["The pair is In–Zn (3.70 Å), whose exchange takes 0.42 eV.", "The mean distance to the atoms that were nearest to each site goes from 2.18 to 2.15 Å with Zn on In's site (6 O) and from 2.02 to 2.07 Å with In on Zn's site (4 O).", "The crystal's gap in r²SCAN is 1.92 eV, and the swap leaves 2.0 electrons in it, about 0.4 eV above the valence band. Further filled levels lie up to about 0.3 eV above the valence band.", "A learned potential (PET-OMat) gave DFT its first guess, and found no other low minimum by pushing the atoms around this pair, leaving aside any in which it goes back.", "The remaining notes are on the crystal's structure and ground state.", "Learned potentials relaxed some other structures of this formula and put them higher, and DFT didn't calculate them, so one may still be lower."]}, "run_times": {"this_property": ["The learned potential PET-OMat, relaxations of a supercell with an antisite pair (84 atoms, 1 defect position): 48 s on 16 vCPUs (AMD EPYC).", "r²SCAN relaxation in a fixed cell, 2 runs (84 atoms, 6 k-points): 30 s (4 steps) and 32 s (5 steps) on 16 vCPUs (Intel Xeon).", "r²SCAN single point, 3 runs (84 atoms): from 31 s to 51 s (both of those: 6 k-points, spin-polarised) on 16 vCPUs (Intel Xeon), summing to 2.0 min.", "r²SCAN single point, 2 runs (14 atoms): 7 s (36 k-points) and 8 s (96 k-points) on 4 vCPUs (AMD EPYC).", "Together these used 62 vCPU-minutes.", "Its runs, timed or not, include those on the perfect crystal."]}}